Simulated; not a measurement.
{"formula": "Ni3Al", "space_group": "P6_3/mmc", "property": "optical response and colour of a metal", "method": {"name": "r²SCAN", "program": "dft", "known_error": "In our tests on 21 metals, its reflectance near 633 nm missed the measured one by 4 percentage points in the median, but by 19 to 28 in copper, TiN and AuAl₂, and in an earlier test by 38 in VN."}, "notes": ["The spectrum is that of independent particles, without local fields or spin–orbit coupling. The free electrons' damping isn't calculated, but taken as 0.1 eV. The transitions between bands are smeared by 0.1 eV, and their lifetimes, which would smooth peaks and dips, are left out.", "A reflectance is a flat surface's at normal incidence, and the colour is that of its mirror reflection in daylight. They and ε are means over polarisations. The film is free-standing and has that mean ε, and the sunlight is AM1.5G. The sphere is far smaller than the wavelength, and a value for a range is a mean over photon energy.", "These are the figures of the magnetic order that is given, and can change much with that order. The plasma energy and colour can be far off if the moments are false. Its magnetic order, with its orbitals, has less symmetry than the structure, and so adds to any difference between polarisations. Domains, or warmth, would average that part out.", "The lowest plasmon is taken as the first energy at which ε₁ rises through zero with an ε₂ under 2, or under 5 if that zero is sharp. The strongest peak of energy loss can lie far higher. Over 8 eV ε₁ often grazes zero, so the plasmon can be many eV wide, and another zero could have counted. Its energy hasn't been tested against measurement."], "caution": "The crystal's structure or ground state is in some doubt; see the notes after the results.", "structure": {"cell": {"a": 5.023, "c": 4.026}, "sites": [["Ni", "6h", 0.8356, 0.6712, 0.25], ["Al", "2c", "1/3", "2/3", 0.25]], "relaxed_in": "r²SCAN", "starting_structure": "a calculated one from the Alexandria database"}, "values": {"unscreened_plasma_energy_of_free_electrons_eV": 2.85, "polarisation_of_plasmon_and_onset": "along c", "lowest_plasmon_eV": 17.02, "interband_onset_eV": null, "reflectance_percent": {"450 nm": 59, "550 nm": 65, "633 nm": 68, "650 nm": 69}, "permittivity_at_633_nm": {"ε1": -12, "ε2": 22}, "interband_ε2": {"0.5 eV": 100, "0.75 eV": 77, "1 eV": 53, "1.25 eV": 44, "1.5 eV": 41, "2 eV": 21, "3 eV": 9.8, "5 eV": 8.1}, "plasmonic_quality_−ε1/ε2_at_633_nm": 0.55, "colour_CIELAB": {"L*": 84, "a*": 1, "b*": 5, "C*": 5}, "sunlight_absorbed_by_an_opaque_piece_percent": 33, "daylight_through_a_10_nm_film_percent": 23, "width_of_hyperbolic_range_eV": null, "absorption_of_a_small_sphere_in_water_um2_per_um3": {"400 to 700 nm": 18, "700 to 1350 nm": 3.2}, "mean_interband_ε2_from_800_to_2500_nm": 59}, "ground_state": {"method": "r²SCAN", "program": "dft", "energy_above_hull_meV_per_atom": 19, "magnetic_order": "antiferromagnetic", "kind_of_order_is_decided_in_this_method": false}, "notes_on_the_results": {"notes": ["The free electrons' plasma energy is 2.85 eV (2.1 across c and 3.9 along c). The plasmon is given for light polarised along c, where the crystal conducts best. That polarisation's ε₁ first rises through zero at 3.84 eV, but with an ε₂ of 5.6 that is too damped to count as a plasmon. The lowest zero that is sharp, or has little loss, is the plasmon at 17.02 eV.", "Up to 8 eV, the mean ε₂ of the transitions between bands has a local peak of 8.6 at 5.4 eV. For light polarised along c, the ε₂ of the transitions between bands is already over 1 at 0.3 eV, the lowest energy that is looked at, so no onset is given. A clear window, in which it stays under 1 just above the plasmon, is looked for only where the plasmon lies under 5 eV.", "At 633 nm, depending on the polarisation, it reflects 67% across c and 71% along c, a contrast of 5 points by the unrounded values.", "Between 0.5 and 5 eV, a small sphere of it in water absorbs with its most prominent peak at 3.71 eV, where its cross-section for each volume is 61 μm² per μm³ and ε is −2.7 + 6.4i for the polarisation that absorbs most. The sphere's plasmon needs ε₁ near −3.5 and a small ε₂.", "From 0.3 eV, the lowest energy that is looked at, to 1.47 eV, ε₁ is negative for one polarisation and positive for another, and that is the widest of several such stretches. But to count as hyperbolic it has to be larger in size than ε₂ in both, and no such range is 0.05 eV wide. Within that stretch it comes nearest at 0.32 eV, where ε is 19 + 117i across c and −50 + 188i along c.", "The order of its spins splits polarisations that the structure makes alike, so its contrast between polarisations and any hyperbolic range may owe something to that order, and aren't given as values.", "The remaining notes are on the crystal's structure and ground state.", "The crystal lies 19 meV per atom above another structure of this formula, one from the Materials Project in space group Pm-3m.", "The magnetic order is undecided, since the lowest states are too close to rank with confidence. DFT often gives a metal weak moments that the real one lacks, so this one's may not be real.", "In its magnetic order, a distortion strains the crystal by up to 0.3%, which is averaged out in the structure that is given."]}, "run_times": {"this_property": ["r²SCAN single point with independent-particle optics (16 atoms, 600 k-points, 235 bands, k·p interpolation between the k-points, spin-polarised): 4.7 min on 16 vCPUs (AMD EPYC)."]}}